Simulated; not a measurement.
{"step": "Ge–H + H₂O → Ge–OH + H₂", "site": "a dangling bond on Ge, backed by three Ge", "place": "0.7 Å into the Ge from interface 2, the lower (001) face of Ge under HfO₂", "stack": "HfO₂ on Ge(001)", "series": ["a molecule that takes the H off one passivated site (at H107, a dangling bond on Ge, backed by three Ge) in a stack of HfO₂ on Ge(001), by the molecule", "the step X–H + H₂O → X–OH + H₂ (X is the site's own atom), at the dangling bonds in a stack of HfO₂ on Ge(001)"], "model": "The clean cell has 215 atoms and is 11.4 × 11.4 Å in the plane. It repeats 15 Å of Ge and 13 Å of amorphous HfO₂, with no vacuum. The cell is a periodic stack of 15 Å of Ge(001), at its own r²SCAN lattice in the plane, and 13 Å of amorphous HfO₂, of about 10.0 g/cm³. The channel's two faces have 24 Ge–O and 4 Ge–H bonds, and 2 Ge–Ge between their own atoms. The film has just enough oxygen to close every shell. The learned potentials NEP89 and PET-MAD melted the film and cooled it over about 160 ps, with restraints that kept the faces' chosen bonds, the layers and a small dipole, and kept it from crystallising. It was chosen from several such quenches for a clean gap and a weak field in the channel, in r²SCAN. r²SCAN made and undid 12 defects in it, to let it settle, and relaxed its atoms and its period. A real interface has many local structures, and this is only one model.", "method": "Plane-wave PAW DFT in our DFT code, with waves that fade out about a cutoff of 510 eV and end at 561, the one k-point (¼, ¼, ¼) and 0.01 eV of Gaussian smearing. A model of springs sketched routes for this step, with its possible partners and the sides from which they meet. A learned potential followed those, and proposed 4 routes. The meta-GGA r²SCAN took a single point at each one's top, and relaxed the ends of each, with all atoms free in a fixed lattice. It ran a climbing-image nudged elastic band of five inner images on 2 of them, and the one with about the lowest top is given, with a preference for the named bonds and for low ends. That path dipped under an end, so it was run again from the dip. The screened hybrid HSE06 then relaxed that route's ends and band again. The values in the double range-separated hybrid HISS are single points on HSE06's structures. The values in r²SCAN+rVV10 and the GGA RPBE are single points on r²SCAN's structures. The periodic images of each stage's fitted dipole are removed by this study's own model of layered dielectrics. Every functional's start, top and end were solved with a search for lower electronic states. This is one step at one site of one model, and another mechanism can be lower. The energies have no vibrations, tunnelling or temperature.", "known_errors": "Against 10 measured activation energies of H₂'s reaction with dangling bonds and of the H's loss, with zero-point terms, HSE06 was 0.35 eV off on average (16% of their size). That missed our marks, but beat predicting no change between like cases. The others' mean misses were: HISS 0.36 eV (17%), r²SCAN 0.39 eV (18%). At the Si and Ge of a channel, its barriers counted from H₂ in the gas were on average 0.33 eV too low (21%), and its energies to free an H atom 0.48 eV too high (18%). Some of the measured barriers count from H₂ dissolved in the oxide, which could move that first error by 0.1 eV (6%) either way. Those are all in Si, SiGe, SiC or SiO₂, and no other material's, passivant's or step's energy was checked. In 162 cases drawn at random, a wider search from another seed found a top over 0.1 eV lower in r²SCAN for 11, by up to 1.05 eV (65% of its barrier). In 124 cases, VASP's r²SCAN barrier on the same structures differed by 0.01 eV on average (0.9%).", "notes": ["In HSE06 and r²SCAN an atom over 5 Å away moves by over 0.4 Å between the ends, so the energies may include a change in the stack itself."], "conventions": "The reaction energy is the end's less the start's. Each is this route's own local minimum, with the reactants or the products side by side, and their lowest form can lie well under it. Atoms keep their numbers in the clean stack, but for added ones and the site's own H, which follow those, and z runs across the layers. Each near atom is given in one periodic image, so a bond may cross the cell's edge. An IAO charge is an atom's charge in our DFT code's intrinsic atomic orbitals.", "bonds_in_HSE06": {"broken": ["Ge5–H216", "O103–Hf199", "O121–Hf153", "Hf162–O178", "O217–H219"], "formed": ["Ge5–O217", "Hf123–O178", "O176–Hf199", "H216–H219"]}, "barrier_eV": {"HSE06": 1.52, "HISS": 1.74, "r²SCAN": 1.39, "r²SCAN+rVV10": 1.38, "RPBE": 1.06}, "reverse_barrier_eV": {"HSE06": 1.66, "HISS": 1.74, "r²SCAN": 1.65, "r²SCAN+rVV10": 1.64, "RPBE": 1.79}, "reaction_energy_eV": {"HSE06": -0.14, "HISS": -0.01, "r²SCAN": -0.25, "r²SCAN+rVV10": -0.26, "RPBE": -0.73}, "eV over the neutral passivated site alone and H₂O in the gas": {"start": {"HSE06": -0.14, "HISS": -0.32, "r²SCAN": -0.36, "r²SCAN+rVV10": -0.6, "RPBE": 0.75}, "top": {"HSE06": 1.38, "HISS": 1.41, "r²SCAN": 1.03, "r²SCAN+rVV10": 0.78, "RPBE": 1.81}, "end": {"HSE06": -0.28, "HISS": -0.33, "r²SCAN": -0.61, "r²SCAN+rVV10": -0.86, "RPBE": 0.02}}, "agreement_of_the_functionals": {"spread_of_the_barrier": "0.68 eV, or 45% of HSE06's barrier", "all_give_the_reaction_energy_one_sign": true}, "paths": {"HSE06": {"distance_along_it_angstrom": [0.0, 1.88, 3.44, 5.16, 6.97, 8.0, 9.72], "uncorrected_energy_eV": [0.0, 1.52, 0.34, 0.15, -0.04, -0.05, -0.14], "lengths_angstrom": {"Ge5–H216": [1.52, 1.9, 2.87, 3.07, 3.5, 3.25, 3.38], "Ge5–O217": [3.0, 2.42, 1.86, 1.83, 1.83, 1.83, 1.83], "O103–Hf199": [2.29, 2.61, 2.72, 3.31, 3.49, 3.51, 3.57], "O121–Hf153": [2.28, 2.35, 2.67, 3.28, 3.5, 3.5, 3.64], "Hf123–O178": [3.57, 3.52, 3.47, 3.01, 2.63, 2.63, 2.47], "Hf162–O178": [2.3, 2.35, 2.4, 3.18, 3.57, 3.57, 3.72], "O176–Hf199": [3.05, 2.8, 2.7, 2.44, 2.36, 2.34, 2.25], "H216–H219": [1.97, 0.88, 0.75, 0.74, 0.75, 0.75, 0.75], "O217–H219": [0.96, 1.43, 2.23, 2.53, 2.82, 3.21, 3.02]}}, "r²SCAN": {"distance_along_it_angstrom": [0.0, 1.83, 3.35, 4.68, 6.38, 7.72, 9.31], "uncorrected_energy_eV": [0.0, 1.39, 0.24, 0.09, -0.11, -0.16, -0.25], "lengths_angstrom": {"Ge5–H216": [1.52, 1.89, 2.88, 3.01, 3.22, 3.35, 3.37], "Ge5–O217": [2.98, 2.39, 1.86, 1.84, 1.83, 1.83, 1.83], "O103–Hf199": [2.29, 2.58, 2.68, 3.15, 3.43, 3.49, 3.55], "O121–Hf153": [2.3, 2.38, 2.7, 3.16, 3.47, 3.53, 3.65], "Hf123–O178": [3.56, 3.52, 3.45, 3.14, 2.7, 2.55, 2.44], "Hf162–O178": [2.3, 2.35, 2.4, 2.97, 3.51, 3.62, 3.75], "O176–Hf199": [3.03, 2.78, 2.68, 2.48, 2.36, 2.34, 2.25], "H216–H219": [1.95, 0.89, 0.75, 0.74, 0.75, 0.75, 0.75], "O217–H219": [0.97, 1.41, 2.23, 2.53, 2.79, 3.23, 3.01]}}}, "hydrogen's_vibrations_in_r²SCAN": {"moving_atoms_with_all_others_held": ["H216", "H219"], "harmonic_modes_per_cm": {"start": [490, 581, 750, 1012, 2095, 3642], "top": ["961i", 401, 825, 1163, 1320, 2359], "end": [264, 285, 359, 402, 479, 4331]}, "zero_point_energy_to_add_eV": {"barrier": {"H": -0.155, "D": -0.11}, "reverse_barrier": {"H": -0.003, "D": -0.002}, "reaction_energy": {"H": -0.152, "D": -0.107}}}, "rates": {"about": "Estimates as (kT/h) exp(−barrier/kT), with any zero-point term above, and with no entropy or tunnelling. They are for atoms that already lie as at that end, so the supply of a reactant isn't in them. A barrier under 0.15 eV has none, nor has a path with no top between its ends, or an end that is held or that lies over a dip. The isotope ratio is from the harmonic partition functions of the modes above. An error of 0.1 eV is a factor of 18 at 125 °C, and of 6 at 400 °C.", "forward at 125 °C": {"log10_per_second": {"HSE06": -4.4, "HISS": -7.1, "r²SCAN": -2.7, "r²SCAN+rVV10": -2.6, "RPBE": 1.5}, "spread_in_decades": 8.6, "rate_over_that_with_D_for_every_moving_H": 4.2}, "forward at 400 °C": {"log10_per_second": {"HSE06": 2.9, "HISS": 1.3, "r²SCAN": 3.9, "r²SCAN+rVV10": 4.0, "RPBE": 6.4}, "spread_in_decades": 5.1, "rate_over_that_with_D_for_every_moving_H": 2.5}, "reverse at 125 °C": {"log10_per_second": {"HSE06": -8.1, "HISS": -9.1, "r²SCAN": -7.9, "r²SCAN+rVV10": -7.8, "RPBE": -9.7}, "spread_in_decades": 1.9, "rate_over_that_with_D_for_every_moving_H": 2.0}, "reverse at 400 °C": {"log10_per_second": {"HSE06": 0.7, "HISS": 0.1, "r²SCAN": 0.8, "r²SCAN+rVV10": 0.9, "RPBE": -0.2}, "spread_in_decades": 1.1, "rate_over_that_with_D_for_every_moving_H": 1.9}}, "electrons_in_HSE06": {"gap of Ge, eV": 0.67, "start": {"iao_charges": {"H216": -0.04, "O217": -0.7, "H218": 0.37, "H219": 0.39, "Ge5": 0.09}}, "top": {"iao_charges": {"H216": -0.05, "O217": -0.78, "H218": 0.38, "H219": 0.19, "Ge5": 0.29}}, "end": {"iao_charges": {"H216": -0.03, "O217": -0.75, "H218": 0.4, "H219": 0.02, "Ge5": 0.43}}}, "ends_in_HSE06": {"start": [{"atom": "H216", "bonds_angstrom": {"Ge5": 1.524}}, {"atom": "O217", "bonds_angstrom": {"H219": 0.962, "H218": 1.048, "Hf199": 2.189}, "bond_angles_degrees": [90.9, 103.8, 105.3]}, {"atom": "H218", "bonds_angstrom": {"O217": 1.048}}, {"atom": "H219", "bonds_angstrom": {"O217": 0.962}}, {"atom": "Ge5", "bonds_angstrom": {"H216": 1.524, "Ge10": 2.41, "Ge13": 2.464, "Ge4": 2.504}, "bond_angles_degrees": [101.8, 104.9, 105.9, 107.4, 110.1, 126.0]}], "end": [{"atom": "H216", "bonds_angstrom": {"H219": 0.747}}, {"atom": "O217", "bonds_angstrom": {"H218": 0.974, "Ge5": 1.831, "Hf199": 2.363}, "bond_angles_degrees": [89.6, 116.0, 153.6]}, {"atom": "H218", "bonds_angstrom": {"O217": 0.974}}, {"atom": "H219", "bonds_angstrom": {"H216": 0.747}}, {"atom": "Ge5", "bonds_angstrom": {"O217": 1.831, "Ge13": 2.424, "Ge10": 2.452, "Ge4": 2.568}, "bond_angles_degrees": [101.0, 105.9, 108.1, 109.1, 115.7, 116.7]}]}, "near_atoms_in_HSE06_angstrom": {"start": {"H219": [1.01, 0.15, -0.85], "H216": [-0.46, 0.1, 0.45], "O217": [1.52, 0.84, -0.4], "H218": [1.56, 1.63, -1.08], "Ge5": [-0.47, 0.72, 1.85], "O206": [-2.41, -0.6, -1.85], "O111": [-0.51, 2.76, -1.82], "O121": [2.41, -0.49, -2.38], "Hf129": [-1.57, 1.28, -2.72], "O141": [-0.2, -2.67, -2.0], "Hf199": [3.6, 0.31, -0.83], "Ge10": [-1.27, -1.11, 3.2], "O108": [3.4, -1.58, 0.28], "Ge4": [-2.17, 2.55, 1.78], "Ge13": [1.5, 1.58, 3.05], "O176": [2.04, 2.66, -1.98], "O104": [-1.93, -3.36, 0.58], "Ge2": [-2.74, -2.42, 1.79], "Hf123": [1.57, -2.27, -3.0], "O110": [3.55, 2.25, 0.28], "O183": [0.07, 1.17, -4.06], "O101": [1.43, 4.05, 0.93], "Ge8": [2.79, 3.07, 1.65], "Hf142": [0.75, 4.35, -1.42], "Ge6": [3.43, -2.57, 1.76], "O154": [2.88, -3.4, -1.84], "Hf162": [-4.44, -0.33, -1.7], "Hf182": [-1.64, -4.51, -1.04], "Hf160": [1.51, 2.56, -3.96], "O178": [4.74, -1.02, -1.94], "O158": [4.45, 1.5, -2.16], "Ge15": [1.68, -4.02, 2.83], "Hf112": [4.06, 3.44, -1.54], "O109": [-0.04, -5.53, -0.01], "O103": [-5.62, 0.3, 0.01], "Hf153": [4.11, -0.38, -3.89], "Ge7": [0.49, 5.48, 1.62]}, "top, those over 0.1 Å from the start": {"H219": [0.0, 0.0, 0.0], "H216": [-0.82, -0.17, 0.26], "O217": [1.26, 0.66, -0.05], "H218": [0.99, 1.42, -0.61], "Ge5": [-0.28, 0.78, 1.81], "O111": [-0.48, 2.67, -1.77], "O121": [2.26, -0.44, -2.41], "O141": [-0.27, -2.75, -2.01], "Hf199": [3.3, 0.36, -0.89], "Ge10": [-1.15, -1.12, 3.09], "Ge13": [1.64, 1.63, 3.12], "O178": [4.6, -0.99, -1.92]}, "end, those over 0.1 Å from the start": {"H219": [0.17, -2.41, 0.5], "H216": [0.83, -2.07, 0.58], "O217": [0.74, 0.55, 0.3], "H218": [0.27, -0.03, -0.34], "Ge5": [-0.15, 0.89, 1.87], "O206": [-2.23, -0.55, -1.78], "O111": [-0.43, 2.77, -1.98], "O121": [1.14, -0.35, -2.04], "Hf129": [-1.43, 1.23, -2.78], "O141": [-0.33, -2.92, -2.07], "Hf199": [2.65, 0.51, -1.09], "Ge10": [-1.11, -1.04, 3.03], "O108": [3.19, -1.43, 0.31], "Ge4": [-2.02, 2.64, 1.73], "Ge13": [1.65, 1.76, 3.23], "O176": [2.04, 2.48, -1.99], "O110": [3.32, 2.18, 0.25], "O183": [0.07, 1.18, -4.26], "Ge6": [3.39, -2.41, 1.78], "O154": [2.61, -3.53, -1.76], "Hf162": [-4.21, -0.18, -1.58], "Hf182": [-1.63, -4.45, -1.13], "O178": [3.57, -1.09, -2.13], "O158": [4.19, 1.3, -2.19], "Hf112": [4.06, 3.31, -1.59], "O103": [-5.29, 0.56, -0.05], "Hf153": [4.24, -0.24, -3.94]}}, "other_routes_in_r²SCAN": ["Its top lies 0.56 eV under the given one's, and in it O121–H219 also breaks and O217–H219 doesn't change as named."], "run_times": ["r²SCAN relaxation in our DFT code (215 atoms): 202 s on 16 vCPUs (AMD EPYC).", "r²SCAN single point with a search for lower states in our DFT code, 4 runs (215 to 218 atoms): 184 to 371 s each on 32 vCPUs (AMD EPYC, Intel Xeon).", "sketches of the reaction's routes from a model of springs: 3 s on 2 vCPUs (Intel Xeon).", "searches for saddles and their ends with a learned potential, and not DFT (218 atoms): 85 s on one shared H100.", "r²SCAN single point in our DFT code, 4 runs (218 atoms): 78 to 94 s each on 16 vCPUs (AMD EPYC).", "r²SCAN relaxation of a reaction's end in our DFT code, 10 runs (218 atoms): 268 to 844 s each on 16 vCPUs (AMD EPYC, Intel Xeon, Intel Xeon 6975P-C).", "r²SCAN elastic band in our DFT code, 3 runs (218 atoms): 1,167 to 2,198 s each on 32 vCPUs (AMD EPYC, Intel Xeon).", "HSE06 relaxation in our DFT code (215 atoms): 27 s on one H200.", "HSE06 single point with a search for lower states in our DFT code (215 atoms): 64 s on one H200.", "HSE06 relaxation of a reaction's end in our DFT code, 2 runs (218 atoms): 410 to 622 s each on 32 vCPUs (AMD EPYC).", "HSE06 elastic band in our DFT code (218 atoms): 210 s on one H100.", "HSE06 single point with a search for lower states in our DFT code, 3 runs (218 atoms): 67 to 68 s each on one H100.", "HISS single point with a search for lower states in our DFT code, 3 runs (218 atoms): 85 to 87 s each on one H100.", "HISS single point with a search for lower states in our DFT code (215 atoms): 97 s on one H200.", "RPBE single point with a search for lower states in our DFT code, 4 runs (215 to 218 atoms): 107 to 507 s each on 32 vCPUs (AMD EPYC, Intel Xeon).", "r²SCAN+rVV10 single point with a search for lower states in our DFT code, 4 runs (215 to 218 atoms): 106 to 372 s each on 32 vCPUs (AMD EPYC, Intel Xeon).", "r²SCAN displacements of hydrogen in our DFT code, 3 runs (218 atoms): 526 to 1,772 s each on 16 vCPUs (AMD EPYC, Intel Xeon)."]}